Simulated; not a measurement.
{"formula": "K2UI4Br2", "space_group": "C2/m", "property": "relaxed structure and formation energy", "method": {"name": "r²SCAN+U (U = 1 eV on uranium)", "program": "dft", "known_error": "On oxides and halides of Ce and uranium in our tests, it missed measured formation enthalpies by 0.04 eV per atom on average."}, "notes": ["DFT took every step of the relaxation. No distortion of lower symmetry was looked for, except any that an order of spins or orbitals brings, so the crystal may be unstable against one.", "The values with spin–orbit coupling rest on a further run, with no atom moved and the spins started along c. All the others leave it out.", "The hull is built from a list of measured and predicted phases of these elements, in the same method. Most of those were relaxed by a learned potential and then loosely by DFT, which in a few left the potential's cell as it was.", "The energies of the metals with a U, and of O₂, F₂ and Cl₂, each have a shift that is fitted to measured formation enthalpies.", "Our list of phases has no other structure of this formula, so none was compared.", "The moments on uranium are the spins alone, without the orbital moment, which opposes the spin and is usually as large or larger. The real moments on uranium, and their order, may be quite different, or they may vanish.", "Uranium has no stable isotope, so this crystal is radioactive.", "Its gap is called direct or indirect in the zone of the magnetic cell, which is twice as large as the crystal's primitive cell and folds its bands.", "The formation energy isn't corrected for spin–orbit coupling.", "In our tests on UO₂, CeO₂ and CeF₃, the gap in r²SCAN+U was about 1 to 3 eV too narrow (against the measured gaps in Chen and Kaltsoyannis, J. Phys. Chem. C 126, 11426, 2022; Lukens et al., Chemical Science, 2023; and Itoh et al., Journal of Luminescence, 2009).", "With spin–orbit coupling a gap in r²SCAN+U is usually too narrow, so it needn't be nearer the real one than the gap without.", "r²SCAN+U can choose the wrong magnetic order, or give one to a crystal that really has none."], "caution": "Some of these results are doubtful; see the notes after them.", "structure": {"cell": {"a": 13.666, "b": 8.374, "c": 8.329, "beta": 125.7}, "sites": [["K", "4i", 0.2403, 0, 0.7403], ["U", "2a", 0, 0, 0], ["I", "8j", 0.0497, 0.2525, 0.3003], ["Br", "4i", 0.24, 0, 0.1402]], "relaxed_in": "r²SCAN+U (U = 1 eV on uranium)", "before_relaxation": {"source": "a calculated one, made by putting other elements into a structure from the Materials Project or the Crystallography Open Database and relaxing it with the learned potential PET-OMat", "space_group": "C2/m", "cell": {"a": 14.244, "b": 8.526, "c": 8.363, "beta": 124.91}, "sites": [["K", "4i", 0.2424, 0, 0.7305], ["U", "2a", 0, 0, 0], ["I", "8j", 0.056, 0.2499, 0.3006], ["Br", "4i", 0.2254, 0, 0.1157]]}}, "values": {"formation_energy_eV_per_atom": -1.526, "energy_above_hull_meV_per_atom": 22, "band_gap_eV": 1.59, "gap_is_direct": true, "least_direct_gap_eV": 1.59, "density_g_per_cm3": 4.22, "volume_Å3_per_atom": 43.0, "magnetic_order": "antiferromagnetic", "kind_of_order_is_decided_in_this_method": false, "net_moment_μB_per_formula_unit": 0.0, "band_gap_with_spin_orbit_eV": 1.29, "dimensions_of_bonding": 3, "is_polar": false, "nearest_neighbours_Å": {"U–Br": 2.77, "U–I": 3.03, "K–Br": 3.33}, "neighbours": {"K": "1 Br at 3.33 Å and 4 I (2 at 3.68 and 2 at 3.71 Å) [2 more I at 4.33 Å]", "U": "2 Br at 2.77 Å and 4 I at 3.03 Å [UBr₂I₄ octahedron]", "I": "1 U at 3.03 Å and 2 K at 3.68 and 3.71 Å", "Br": "1 U at 2.77 Å and 1 K at 3.33 Å"}, "lowest_mixture_of_other_formulas": [{"formula": "K2UI6", "space_group": "P2_1/c", "share_of_atoms": 0.667, "formation_energy_eV_per_atom": -1.404, "structure_is_from": "Alexandria"}, {"formula": "K2UBr6", "space_group": "P2_1/c", "share_of_atoms": 0.333, "formation_energy_eV_per_atom": -1.836, "structure_is_from": "Alexandria"}], "energy_above_that_mixture_meV_per_atom": 22, "lower_form_from_a_second_start": {"space_group": "P-1", "cell": {"a": 7.154, "b": 8.027, "c": 8.103, "alpha": 63.3, "beta": 82.81, "gamma": 68.49}, "sites": [["K", "2i", 0.1465, 0.5961, 0.6838], ["U", "1a", 0, 0, 0], ["I", "2i", 0.2436, 0.0156, 0.6644], ["I", "2i", 0.3002, 0.5873, 0.2431], ["Br", "2i", 0.2049, 0.1909, 0.0781]]}}, "notes_on_the_results": {"notes": ["A second start reached a lower form with another magnetic state, so the kind of order isn't decided.", "Started from a learned potential's guess instead, DFT relaxes the crystal into another form, with space group P-1 and 42.92 Å³ per atom, which is 14 meV per atom lower, and which the energy above the hull doesn't count. That form is ferromagnetic, with moments of up to 1.99 μB within atomic spheres.", "Neighbours in that form: K has 2 Br at 3.31 and 3.40 Å and 5 I at 3.61 to 3.86 Å [1 more I at 4.53 Å]. U has 2 Br at 2.77 Å and 4 I (2 at 3.02 and 2 at 3.07 Å) [UBr₂I₄ octahedron]. I1 has 1 U at 3.02 Å and 2 K at 3.61 and 3.63 Å. I2 has 1 U at 3.07 Å and 3 K (1 at 3.63, 1 at 3.70 and 1 at 3.86 Å). Br has 1 U at 2.77 Å and 2 K at 3.31 and 3.40 Å.", "The other values and the later notes are of the crystal, and not of that form.", "The formation energy is relative to bcc K, uranium's fitted energy, solid I₂ and solid Br₂.", "The magnetic order is undecided, since the lowest states are too close to rank with confidence. The spins lie 8.0 Å or more apart and hardly couple, so they would be paramagnetic at all but the lowest temperatures.", "The gap depends on the order: in r²SCAN+U and on the same k-points, another state, with a net moment of 2.0 μB per formula unit, has a gap that is 0.14 eV narrower.", "Occupations of the f shells' natural orbitals, out of 1 for each spin, with U = 1 eV on uranium: U, majority 1.00 × 2, 0.18, 0.17, 0.07, 0.04 × 2 and minority 0.09 × 2, 0.08, 0.03 × 2, 0.02, 0.00. These 5f orbitals are found without spin–orbit coupling, which would mix them, so the real states are combinations of them.", "The electrons with a U may settle in several states, and this is the lowest that a search found in this cell."]}, "run_times": {"relaxation_and_ground_state": ["The learned potential PET-OMat, first guess at the structure, which DFT may not use (9 atoms): 10 s on 4 vCPUs (Intel Xeon).", "r²SCAN+U single point, 26 runs: from 12 s (9 atoms, 3×3×3 k-mesh, light settings) to 3.2 min (9 atoms, 36 k-points, spin-polarised) on 4 vCPUs (Intel Xeon), summing to 25 min.", "r²SCAN+U single point, 10 runs (18 atoms, spin-polarised): from 28 s (18 k-points, light settings) to 7.1 min (60 k-points) on 16 vCPUs (Intel Xeon), summing to 13 min.", "r²SCAN+U search for the lowest filling of the orbitals, 5 runs (spin-polarised, light settings): from 32 s to 2.9 min (both of those: 9 atoms, 8 k-points) on 4 vCPUs (Intel Xeon), summing to 7.8 min.", "r²SCAN+U relaxation, with its SCF unconverged (9 atoms, 24 k-points, spin-polarised, 17 steps): 12 min on 16 vCPUs (Intel Xeon).", "r²SCAN+U relaxation, 11 runs (spin-polarised): from 37 s (9 atoms, 16 k-points, 5 steps) to 19 min (9 atoms, 24 k-points, 30 steps) on 16 vCPUs (Intel Xeon), summing to 52 min.", "r²SCAN+U relaxation (18 atoms, 60 k-points, spin-polarised, 2 steps): 8.1 min on 32 vCPUs (Intel Xeon).", "r²SCAN+U single point with band energies, 3 runs (18 atoms, spin-polarised): from 36 s (8 k-points, bands at 13 k-points) to 3.2 min (64 k-points, bands at 53 k-points) on 16 vCPUs (Intel Xeon), summing to 6.3 min.", "r²SCAN+U+SOC single point with band energies, 2 runs (18 atoms, 8 k-points): 9.0 min (bands at 13 k-points) and 77 min (with a search for the band edges over many further k-points) on 16 vCPUs (Intel Xeon).", "Together these used 52 vCPU-hours."]}}